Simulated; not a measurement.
{"material": "Pt₇Cu on Ge(111)", "family": "metallic compounds on silicon and germanium", "design": {"semiconductor": "Ge", "face": "(111)", "contact": "Pt7Cu"}, "name": "Pt₇Cu on Ge(111)", "semiconductor": "Ge", "semiconductor_face": "(111)", "contact": "Pt7Cu", "contact_structure": "relaxed from COD 9017665", "contact_space_group": "Fm-3m", "spin": "none, so any magnetic order is left out", "terminating_element": null, "segregated_element": null, "method": "Periodic cells of alternating semiconductor and contact, each with two interfaces and its own orientation of the contact, which takes the strain. The learned potential PET-MAD chose each cell's endings and arrangement. Our DFT code then relaxed all but the semiconductor's middle in r²SCAN (PAW, 480 eV). A barrier joins r²SCAN's Fermi level to the bulk's HSE06 band edges through the electrostatic potential in that middle, with spin–orbit coupling in the valence edge. It and the interface energy are means of the cell's two interfaces. The interface energy is against the bulk semiconductor and the strained contact, whose strain energy is the learned potential's, at the chemical potentials given, which are in the middle of any range that is left free, and against the pure element for any added atoms. That with no reservoir has each cell at the potentials that favour it least, of those that the two crystals allow. A relaxation has settled once its forces are under 0.12 eV/Å and the next step promises under 0.03 eV, or once they are under 0.35 eV/Å and two steps have gained under 0.03 eV.", "check_against_measurements": {"summary": "This method failed its comparison with measurements on such contacts. Against published barriers of 12 compound contacts on Si and Ge, half of them sputtered nitrides and most with one reading, it was 0.30 eV off (root mean square). The difference between two contacts was 0.36 eV off, which is worse than the 0.26 eV of predicting none, and had the right sign in only 7 of 18 pairs that differ by 0.2 eV or more. Three of the nitrides, including the worst miss, had an amorphous layer at the interface, which the calculation lacks, but it fails without them too. SiGe and interface energies are unchecked. So these values are this method's, and aren't known to be a real contact's.", "properties": {}}, "known_limit": "In the comparison with measurements, six of the seven contacts on Ge whose electron barriers were calculated under 0.35 eV measure 0.49 to 0.60 eV. So a low calculated electron barrier on Ge, or a high one for holes, is probably not a real contact's.", "notes": ["every interface is clean and at 0 K; the search lets the outer 3 to 4 Å of each crystal mix, which for a reactive metal can take up most or all of the contact, as that may be only 11 Å thick", "the search is short and can miss the lowest arrangement, and the barriers have no image lowering or band bending", "the k-mesh is shifted to leave out the zone's centre, so states at a band's very edge aren't sampled; a negative barrier means that the Fermi level lies in the band, and its size is rough", "VASP supplied the band edges' small steps from the k-mesh to the true extrema, and the spin–orbit shift"], "caution": "Some of these results are doubtful; see the notes after them.", "electron_barrier_eV": 0.68, "hole_barrier_eV": -0.02, "hse06_band_gap_eV": 0.65, "interface_energy_J_per_m2": -1.25, "interface_energy_with_no_reservoir_J_per_m2": -1.18, "values_are": "means over the cells", "cells_without_a_result": 0, "barrier_standard_error_eV": 0.14, "barrier_standard_error_is": "from the 0.14 eV by which such a contact's cells usually scatter", "chemical_potentials_against_the_elements_eV": {"Ge": 0.0, "Pt": -0.05, "Cu": -0.36}, "cells": [{"contact_face": "(111)", "contact_strains_percent": [-3.8, -3.8], "area_angstrom2": 97.6, "formula": "Cu12Ge107Pt100", "electron_barrier_eV": 0.68, "hole_barrier_eV": -0.02, "interface_energy_J_per_m2": -1.25, "depth_of_the_deepest_atom_whose_bonding_differs_from_the_bulks_angstrom": 6.6, "k_mesh": [4, 4, 1], "largest_force_eV_per_angstrom": 0.034, "relaxation_settled": true, "thickest_mixed_layer_angstrom": 6.4, "contact_atoms": 112, "contact_atoms_over_3.6_angstrom_from_the_semiconductors": 39, "structure_from_the_learned_potential": {"lattice_angstrom": [[-2.007, 10.427, 0.0], [-8.027, -6.951, 0.0], [1.239, 2.72, 40.981]], "species": ["Ge", "Cu", "Cu", "Pt", "Pt", "Cu", "Pt", "Pt", "Pt", "Cu", "Pt", "Pt", "Pt", "Pt", "Pt", "Pt", "Ge", "Ge", "Ge", "Pt", "Pt", "Pt", "Pt", "Ge", "Ge", "Ge", "Pt", "Pt", "Ge", "Pt", "Pt", "Pt", "Pt", "Pt", "Ge", "Pt", "Pt", "Pt", "Pt", "Pt", "Ge", "Ge", "Ge", "Ge", "Ge", "Ge", "Ge", "Ge", "Ge", "Ge", "Ge", "Ge", "Ge", "Ge", "Ge", "Ge", "Ge", "Ge", "Ge", "Ge", "Ge", "Ge", "Ge", "Ge", "Ge", "Ge", "Ge", "Ge", "Ge", "Ge", "Ge", "Ge", "Ge", "Ge", "Ge", "Ge", "Ge", "Ge", "Ge", "Ge", "Ge", "Ge", "Ge", "Ge", "Ge", "Ge", "Ge", "Ge", "Ge", "Ge", "Ge", "Ge", "Ge", "Ge", "Ge", "Ge", "Ge", "Ge", "Ge", "Ge", "Ge", "Ge", "Ge", "Ge", "Ge", "Ge", "Ge", "Ge", "Ge", "Ge", "Ge", "Ge", "Ge", "Ge", "Ge", "Ge", "Ge", "Ge", "Ge", "Ge", "Ge", "Ge", "Ge", "Pt", "Pt", "Pt", "Ge", "Pt", "Pt", "Pt", "Pt", "Pt", "Ge", "Ge", "Ge", "Ge", "Ge", "Pt", "Ge", "Ge", "Pt", "Pt", "Pt", "Pt", "Pt", "Pt", "Pt", "Pt", "Pt", "Ge", "Pt", "Ge", "Ge", "Ge", "Ge", "Cu", "Ge", "Pt", "Pt", "Pt", "Pt", "Pt", "Pt", "Pt", "Pt", "Pt", "Cu", "Pt", "Cu", "Ge", "Cu", "Pt", "Pt", "Pt", "Pt", "Pt", "Pt", "Pt", "Pt", "Pt", "Pt", "Pt", "Pt", "Pt", "Pt", "Pt", "Pt", "Cu", "Cu", "Cu", "Cu", "Pt", "Pt", "Pt", "Pt", "Pt", "Pt", "Pt", "Pt", "Pt", "Pt", "Pt", "Pt", "Pt", "Pt", "Pt", "Pt", "Pt", "Pt", "Pt", "Pt", "Pt", "Pt", "Pt", "Pt", "Pt", "Pt", "Pt", "Pt"], "cartesian_positions_angstrom": [[-6.837, 5.896, -15.082], [-5.37, -1.849, -14.939], [-2.407, 6.69, -14.933], [-3.312, -0.166, -14.897], [-4.919, 7.582, -14.977], [-1.272, 1.57, -14.872], [-8.269, 1.536, -14.74], [-2.763, 9.378, -14.815], [-7.183, -3.66, -14.714], [-6.31, 3.123, -14.706], [-3.9, 2.379, -14.507], [-7.892, -1.08, -14.623], [-1.901, 4.088, -14.691], [-8.664, 4.158, -14.681], [-4.498, 4.958, -14.651], [-5.786, 0.471, -13.844], [-9.042, 0.208, -12.795], [-1.812, 0.028, -12.822], [-8.3, -2.632, -12.696], [-3.972, -1.717, -12.744], [-3.334, 7.692, -12.672], [-6.323, 5.99, -12.623], [-8.176, -5.11, -12.441], [-4.749, 2.118, -12.206], [-3.935, 5.314, -12.298], [-8.032, 4.211, -12.283], [-7.445, 1.85, -12.08], [-2.496, 3.268, -11.951], [-5.798, -0.64, -11.584], [-6.269, -3.086, -11.242], [-9.883, 2.872, -11.121], [-5.958, 3.882, -10.919], [-3.461, 0.36, -10.909], [-8.159, -0.936, -10.77], [-2.635, -2.003, -10.601], [-2.436, 7.444, -10.016], [-1.262, 1.703, -9.874], [-5.976, 6.523, -9.802], [-6.07, 1.143, -9.742], [-3.71, 4.956, -9.797], [-1.45, 4.133, -9.721], [-9.734, 3.695, -8.843], [-6.139, -3.336, -8.741], [-5.981, 3.268, -8.529], [-7.896, 0.243, -8.49], [-4.212, 0.206, -8.5], [-3.986, 6.723, -8.088], [-7.826, 4.775, -7.801], [-4.114, -2.166, -7.788], [-8.036, -2.117, -7.773], [-1.872, 8.429, -7.78], [-2.424, 1.678, -7.724], [-3.779, 3.784, -7.612], [-8.027, -2.317, -5.325], [-2.007, 8.11, -5.325], [-6.02, 1.158, -5.325], [-8.027, 4.634, -5.325], [-2.007, 1.158, -5.325], [-4.013, 4.634, -5.325], [-4.013, -2.317, -5.325], [-6.02, -1.158, -4.506], [-8.027, 2.317, -4.506], [-4.013, 2.317, -4.506], [-6.02, 5.793, -4.506], [-8.027, -4.634, -4.506], [-2.007, 5.793, -4.506], [-2.007, -1.158, -4.506], [-6.02, -1.158, -2.048], [-8.027, 2.317, -2.048], [-4.013, 2.317, -2.048], [-6.02, 5.793, -2.048], [-8.027, -4.634, -2.048], [-2.007, 5.793, -2.048], [-2.007, -1.158, -2.048], [-4.013, 0.0, -1.229], [-6.02, 3.476, -1.229], [-2.007, 3.476, -1.229], [-4.013, 6.951, -1.229], [-6.02, -3.476, -1.229], [-8.027, 0.0, -1.229], [-2.007, 10.427, -1.229], [-4.013, 0.0, 1.229], [-6.02, 3.476, 1.229], [-2.007, 3.476, 1.229], [-4.013, 6.951, 1.229], [-6.02, -3.476, 1.229], [-8.027, 0.0, 1.229], [0.0, 0.0, 1.229], [-2.007, 1.158, 2.048], [-4.013, 4.634, 2.048], [-8.027, -2.317, 2.048], [-2.007, 8.11, 2.048], [-4.013, -2.317, 2.048], [-6.02, 1.158, 2.048], [-8.027, 4.634, 2.048], [-2.007, 1.158, 4.506], [-4.013, 4.634, 4.506], [-8.027, -2.317, 4.506], [-2.007, 8.11, 4.506], [-4.013, -2.317, 4.506], [-6.02, 1.158, 4.506], [-8.027, 4.634, 4.506], [-8.027, -4.634, 5.325], [-2.007, 5.793, 5.325], [-6.02, -1.158, 5.325], [-8.027, 2.317, 5.325], [-2.007, -1.158, 5.325], [-4.013, 2.317, 5.325], [-6.02, 5.793, 5.325], [-8.014, -4.655, 7.78], [-8.057, 2.284, 7.773], [-5.966, 5.782, 7.804], [-1.975, 5.761, 7.788], [-2.044, -1.155, 7.785], [-4.028, 2.348, 7.808], [-5.985, -1.114, 7.854], [-5.983, -3.488, 8.533], [-0.032, -0.039, 8.607], [-3.944, 6.963, 8.62], [-6.082, 3.462, 8.66], [-8.028, -0.01, 8.711], [-1.97, 3.45, 8.743], [-3.955, 0.103, 8.806], [-5.785, 0.656, 10.528], [-2.685, 1.515, 10.624], [-0.723, -0.668, 10.867], [-6.494, -3.434, 10.919], [-3.624, 4.159, 10.98], [-3.398, 6.98, 10.975], [-6.563, 3.458, 11.058], [-0.927, 3.793, 11.044], [-8.424, -0.359, 11.127], [-8.519, 2.061, 11.503], [-5.501, 5.617, 11.624], [-0.437, 1.511, 11.846], [-4.66, 2.251, 12.061], [-6.245, -1.101, 12.132], [-4.449, -2.791, 12.507], [-2.199, -1.727, 12.633], [-2.167, 5.417, 12.598], [-3.836, 0.009, 12.704], [-5.99, -5.108, 12.66], [-1.994, 8.178, 13.453], [-7.626, 2.83, 13.752], [-8.109, -1.492, 13.868], [-4.264, 6.312, 13.853], [-0.516, 2.134, 14.172], [-5.004, 2.252, 14.468], [-2.605, 3.967, 14.516], [-5.908, 4.571, 14.573], [-5.402, -1.139, 14.592], [-6.266, -3.507, 14.643], [-2.745, 1.141, 14.62], [-7.18, 0.65, 14.769], [-1.782, 10.302, 14.745], [-2.056, 6.525, 15.5], [-4.808, 7.455, 16.104], [-3.285, -0.571, 16.399], [-6.762, 5.835, 16.496], [-2.79, 8.794, 16.468], [-7.88, -1.322, 16.634], [-4.08, 5.148, 16.639], [-7.474, -3.965, 16.73], [-8.631, 3.881, 16.784], [-3.501, 2.302, 16.766], [-8.276, 1.277, 16.834], [-1.173, 1.072, 16.698], [-5.685, 0.549, 16.804], [-6.083, 3.183, 16.846], [-1.745, 4.098, 16.885], [-5.357, -2.138, 16.93], [-4.117, 0.732, 19.078], [-8.134, -2.738, 19.13], [-5.135, 5.958, 19.034], [-9.164, 2.448, 19.135], [-4.62, 3.363, 19.175], [-2.112, 2.464, 19.067], [-2.63, 5.093, 19.064], [-8.66, -0.14, 19.121], [-6.144, -0.993, 19.137], [-6.627, 1.609, 19.188], [-3.623, -1.888, 18.948], [-3.14, 7.668, 18.974], [-1.637, -0.177, 18.901], [-7.636, -5.384, 19.106], [-7.118, 4.216, 19.142], [-5.635, -3.623, 19.066], [-3.107, 3.639, 21.495], [-7.105, 0.148, 21.534], [-2.092, -1.601, 21.326], [-6.082, -5.067, 21.466], [-2.59, 0.997, 21.346], [-5.104, 1.886, 21.554], [-4.597, -0.726, 21.416], [-6.61, -2.46, 21.474], [-1.105, 5.37, 21.474], [-0.597, 2.754, 21.407], [-3.598, 6.248, 21.442], [-4.09, -3.341, 21.393], [-5.582, 4.492, 21.588], [-7.602, 2.751, 21.521], [-0.075, 0.146, 21.419], [-1.588, 7.967, 21.468], [-5.103, -2.151, 23.769], [-1.075, 1.334, 23.692], [-6.069, 3.061, 23.972], [-2.106, 6.541, 23.883], [-5.601, 0.469, 23.891], [-3.094, -0.406, 23.682], [-3.586, 2.221, 23.811], [-1.589, 3.949, 23.818], [-7.087, -3.889, 23.808], [-7.607, -1.273, 23.843], [-6.583, 5.671, 23.874], [-4.079, 4.794, 24.015], [-4.595, 7.395, 23.806], [-2.592, 9.14, 23.751], [-8.111, 1.321, 23.892], [-8.584, 3.938, 23.828]]}, "structure_relaxed_in_r2scan": {"lattice_angstrom": [[-2.007, 10.427, 0.0], [-8.027, -6.951, 0.0], [1.204, 2.62, 40.961]], "species": ["Ge", "Cu", "Cu", "Pt", "Pt", "Cu", "Pt", "Pt", "Pt", "Cu", "Pt", "Pt", "Pt", "Pt", "Pt", "Pt", "Ge", "Ge", "Ge", "Pt", "Pt", "Pt", "Pt", "Ge", "Ge", "Ge", "Pt", "Pt", "Ge", "Pt", "Pt", "Pt", "Pt", "Pt", "Ge", "Pt", "Pt", "Pt", "Pt", "Pt", "Ge", "Ge", "Ge", "Ge", "Ge", "Ge", "Ge", "Ge", "Ge", "Ge", "Ge", "Ge", "Ge", "Ge", "Ge", "Ge", "Ge", "Ge", "Ge", "Ge", "Ge", "Ge", "Ge", "Ge", "Ge", "Ge", "Ge", "Ge", "Ge", "Ge", "Ge", "Ge", "Ge", "Ge", "Ge", "Ge", "Ge", "Ge", "Ge", "Ge", "Ge", "Ge", "Ge", "Ge", "Ge", "Ge", "Ge", "Ge", "Ge", "Ge", "Ge", "Ge", "Ge", "Ge", "Ge", "Ge", "Ge", "Ge", "Ge", "Ge", "Ge", "Ge", "Ge", "Ge", "Ge", "Ge", "Ge", "Ge", "Ge", "Ge", "Ge", "Ge", "Ge", "Ge", "Ge", "Ge", "Ge", "Ge", "Ge", "Ge", "Ge", "Ge", "Ge", "Pt", "Pt", "Pt", "Ge", "Pt", "Pt", "Pt", "Pt", "Pt", "Ge", "Ge", "Ge", "Ge", "Ge", "Pt", "Ge", "Ge", "Pt", "Pt", "Pt", "Pt", "Pt", "Pt", "Pt", "Pt", "Pt", "Ge", "Pt", "Ge", "Ge", "Ge", "Ge", "Cu", "Ge", "Pt", "Pt", "Pt", "Pt", "Pt", "Pt", "Pt", "Pt", "Pt", "Cu", "Pt", "Cu", "Ge", "Cu", "Pt", "Pt", "Pt", "Pt", "Pt", "Pt", "Pt", "Pt", "Pt", "Pt", "Pt", "Pt", "Pt", "Pt", "Pt", "Pt", "Cu", "Cu", "Cu", "Cu", "Pt", "Pt", "Pt", "Pt", "Pt", "Pt", "Pt", "Pt", "Pt", "Pt", "Pt", "Pt", "Pt", "Pt", "Pt", "Pt", "Pt", "Pt", "Pt", "Pt", "Pt", "Pt", "Pt", "Pt", "Pt", "Pt", "Pt", "Pt"], "cartesian_positions_angstrom": [[-6.885, 5.941, -15.045], [-5.403, -1.825, -14.953], [-2.434, 6.723, -14.955], [-3.348, -0.131, -14.908], [-4.946, 7.596, -14.977], [-1.32, 1.604, -14.934], [-8.353, 1.562, -14.696], [-2.806, 9.431, -14.869], [-7.258, -3.617, -14.756], [-6.357, 3.108, -14.739], [-3.94, 2.403, -14.464], [-7.947, -1.022, -14.534], [-1.942, 4.125, -14.669], [-8.699, 4.201, -14.636], [-4.54, 4.976, -14.598], [-5.814, 0.492, -13.87], [-9.086, 0.332, -12.661], [-1.822, -0.002, -12.846], [-8.355, -2.619, -12.685], [-3.98, -1.717, -12.753], [-3.391, 7.679, -12.72], [-6.33, 6.013, -12.554], [-8.226, -5.104, -12.487], [-4.741, 2.115, -12.15], [-3.933, 5.299, -12.257], [-8.036, 4.272, -12.253], [-7.371, 1.934, -12.096], [-2.496, 3.266, -11.899], [-5.783, -0.639, -11.609], [-6.322, -3.08, -11.301], [-9.84, 2.895, -11.153], [-5.945, 3.913, -10.852], [-3.412, 0.321, -10.898], [-8.11, -0.923, -10.754], [-2.643, -2.043, -10.584], [-2.396, 7.453, -10.099], [-1.242, 1.724, -9.876], [-6.012, 6.505, -9.725], [-6.003, 1.138, -9.804], [-3.67, 4.96, -9.773], [-1.413, 4.176, -9.675], [-9.794, 3.627, -8.85], [-6.255, -3.438, -8.841], [-5.966, 3.193, -8.482], [-7.82, 0.265, -8.482], [-4.174, 0.164, -8.522], [-4.004, 6.751, -8.134], [-7.848, 4.695, -7.82], [-4.256, -2.189, -7.785], [-7.973, -2.107, -7.744], [-1.874, 8.349, -7.8], [-2.403, 1.65, -7.716], [-3.754, 3.761, -7.608], [-8.027, -2.317, -5.325], [-2.007, 8.11, -5.325], [-6.02, 1.158, -5.325], [-8.027, 4.634, -5.325], [-2.007, 1.158, -5.325], [-4.013, 4.634, -5.325], [-4.013, -2.317, -5.325], [-6.02, -1.158, -4.506], [-8.027, 2.317, -4.506], [-4.013, 2.317, -4.506], [-6.02, 5.793, -4.506], [-8.027, -4.634, -4.506], [-2.007, 5.793, -4.506], [-2.007, -1.158, -4.506], [-6.02, -1.158, -2.048], [-8.027, 2.317, -2.048], [-4.013, 2.317, -2.048], [-6.02, 5.793, -2.048], [-8.027, -4.634, -2.048], [-2.007, 5.793, -2.048], [-2.007, -1.158, -2.048], [-4.013, 0.0, -1.229], [-6.02, 3.476, -1.229], [-2.007, 3.476, -1.229], [-4.013, 6.951, -1.229], [-6.02, -3.476, -1.229], [-8.027, 0.0, -1.229], [-2.007, 10.427, -1.229], [-4.013, 0.0, 1.229], [-6.02, 3.476, 1.229], [-2.007, 3.476, 1.229], [-4.013, 6.951, 1.229], [-6.02, -3.476, 1.229], [-8.027, 0.0, 1.229], [0.0, 0.0, 1.229], [-2.007, 1.158, 2.048], [-4.013, 4.634, 2.048], [-8.027, -2.317, 2.048], [-2.007, 8.11, 2.048], [-4.013, -2.317, 2.048], [-6.02, 1.158, 2.048], [-8.027, 4.634, 2.048], [-2.007, 1.158, 4.506], [-4.013, 4.634, 4.506], [-8.027, -2.317, 4.506], [-2.007, 8.11, 4.506], [-4.013, -2.317, 4.506], [-6.02, 1.158, 4.506], [-8.027, 4.634, 4.506], [-8.027, -4.634, 5.325], [-2.007, 5.793, 5.325], [-6.02, -1.158, 5.325], [-8.027, 2.317, 5.325], [-2.007, -1.158, 5.325], [-4.013, 2.317, 5.325], [-6.02, 5.793, 5.325], [-8.032, -4.643, 7.787], [-8.062, 2.26, 7.774], [-5.973, 5.769, 7.819], [-2.01, 5.785, 7.776], [-2.067, -1.148, 7.809], [-4.027, 2.333, 7.79], [-6.012, -1.12, 7.842], [-5.982, -3.484, 8.54], [-0.026, -0.032, 8.576], [-3.969, 6.973, 8.659], [-6.076, 3.428, 8.635], [-8.056, -0.037, 8.707], [-2.012, 3.466, 8.68], [-3.998, 0.1, 8.802], [-5.785, 0.672, 10.542], [-2.627, 1.446, 10.634], [-0.705, -0.647, 10.857], [-6.504, -3.361, 10.916], [-3.644, 4.17, 10.869], [-3.305, 6.999, 10.987], [-6.528, 3.518, 11.032], [-0.966, 3.763, 10.943], [-8.392, -0.362, 11.131], [-8.483, 2.071, 11.413], [-5.427, 5.681, 11.652], [-0.359, 1.546, 11.806], [-4.599, 2.256, 11.961], [-6.237, -1.115, 12.133], [-4.421, -2.787, 12.596], [-2.172, -1.764, 12.635], [-2.153, 5.326, 12.538], [-3.802, -0.01, 12.678], [-5.96, -5.078, 12.612], [-1.946, 8.202, 13.444], [-7.554, 2.842, 13.665], [-8.165, -1.363, 13.89], [-4.181, 6.25, 13.816], [-0.456, 2.124, 14.14], [-4.934, 2.242, 14.36], [-2.542, 3.946, 14.514], [-5.826, 4.559, 14.563], [-5.41, -1.109, 14.595], [-6.158, -3.516, 14.618], [-2.682, 1.125, 14.581], [-7.173, 0.728, 14.781], [-1.678, 10.323, 14.708], [-2.052, 6.574, 15.536], [-4.743, 7.512, 16.816], [-3.239, -0.503, 16.376], [-6.76, 5.824, 16.453], [-2.722, 8.885, 16.469], [-7.831, -1.302, 16.618], [-4.089, 5.166, 16.552], [-7.441, -3.932, 16.665], [-8.636, 3.898, 16.818], [-3.503, 2.355, 16.716], [-8.24, 1.29, 16.88], [-1.16, 1.117, 16.728], [-5.653, 0.57, 16.783], [-6.082, 3.186, 16.863], [-1.711, 4.13, 16.901], [-5.336, -2.131, 16.919], [-4.092, 0.772, 19.015], [-8.114, -2.708, 19.08], [-5.123, 5.968, 19.048], [-9.144, 2.489, 19.167], [-4.604, 3.39, 19.134], [-2.093, 2.5, 19.03], [-2.612, 5.118, 19.047], [-8.636, -0.112, 19.186], [-6.13, -0.958, 19.121], [-6.612, 1.641, 19.176], [-3.615, -1.844, 18.952], [-3.103, 7.703, 18.998], [-1.608, -0.133, 18.945], [-7.616, -5.34, 19.103], [-7.107, 4.239, 19.162], [-5.623, -3.603, 19.061], [-3.121, 3.632, 21.446], [-7.123, 0.142, 21.502], [-2.108, -1.604, 21.336], [-6.102, -5.069, 21.467], [-2.606, 1.01, 21.338], [-5.119, 1.877, 21.494], [-4.61, -0.728, 21.385], [-6.62, -2.457, 21.445], [-1.128, 5.366, 21.489], [-0.609, 2.762, 21.383], [-3.615, 6.238, 21.459], [-4.099, -3.341, 21.406], [-5.603, 4.482, 21.586], [-7.613, 2.741, 21.552], [-0.099, 0.145, 21.429], [-1.61, 7.959, 21.499], [-5.146, -2.202, 23.777], [-1.132, 1.287, 23.689], [-6.106, 3.002, 24.016], [-2.15, 6.49, 23.94], [-5.651, 0.424, 23.846], [-3.145, -0.46, 23.661], [-3.645, 2.171, 23.771], [-1.638, 3.9, 23.78], [-7.136, -3.935, 23.756], [-7.65, -1.314, 23.806], [-6.632, 5.622, 23.892], [-4.123, 4.744, 23.981], [-4.637, 7.344, 23.844], [-2.639, 9.091, 23.75], [-8.148, 1.268, 23.897], [-8.622, 3.881, 23.822]]}}], "notes_on_the_results": {"notes": ["at hole barriers under 0.02 eV the Fermi level is inside r²SCAN's own valence band, whose holes may hold the barrier up", "in its cell the two crystals have mixed, so the interface isn't abrupt: the barrier there is that of the mixed layer found, and not of the contact's own crystal and face, and the interface energy includes the heat of that reaction, as far as this thin cell and short search let it go", "the search could add or remove atoms at the chemical potentials given, as if from a reservoir, and the interface energy includes what that gained; had the two crystals been their only source, with pure elements left over, the same cells would give −1.18 J/m², or less if those elements reacted in turn"]}, "run_times": ["structure search with the learned potential PET-MAD, 2 runs (210 to 219 atoms): 707 to 1,430 s each on 16 vCPUs (AMD EPYC, Intel Xeon).", "r²SCAN relaxation in our DFT code (219 atoms): 481 s on 60 vCPUs (Intel Xeon).", "r²SCAN single point in our DFT code (219 atoms): 2,364 s on 60 vCPUs (Intel Xeon)."]}